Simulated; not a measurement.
{"property": "core-level binding energies and their shifts (XPS)", "surface": "bare Si₀.₅Ge₀.₅(100), with buckled dimers (p(2×2))", "species": "N2O (nitrous oxide), after a reaction on the surface. It is split into N2 (with no bond to the surface) and O (bonded to the surface's Si). Within the adsorbate 1 N–O bond opened. Within the slab 1 Si–Si bond opened.", "structure_from": "r²SCAN+rVV10 in our DFT code relaxed it, after a search with a learned potential. That search was for the whole adsorbate and met this product on the way, so other products may lie lower, and the barrier to it wasn't calculated. In that functional it lies at -4.37 eV from the clean slab and the free adsorbate.", "series": ["Core levels of the products of the adsorption of oxidants on bare Si₀.₅Ge₀.₅(100), with buckled dimers (p(2×2)), changing the oxidant", "Core levels of the products of the adsorption of N2O on the bare (100) faces of group IV, changing the crystal", "Core levels of the products of the adsorption of N2O on Si₀.₅Ge₀.₅(100), changing how the surface is ended"], "slab": "The slab was cut from the bulk crystal, with 7 atomic layers and an H-capped back. The lowest 2 layers and their H are held. Here its cell has 28 Si, 28 Ge, 16 H, 2 N and O in all, on 1.22 nm², which makes 0.82 of the added species per nm². The alloy is one random arrangement, with each layer half Ge and every dimer Si–Ge, whereas Ge gathers at a real face.", "definition": "A binding energy is the energy that takes one electron out of that atom's core shell, with the other electrons relaxed and the nuclei held, as in the main line of an X-ray photoelectron spectrum (XPS). It counts from the clean face's vacuum level, with the substrate's own lines held where they are on the clean face, as spectra are aligned in practice. A measured spectrum counts from the sample's Fermi level, and so lies several eV lower, so it's the distances between the lines here, the substrate's included, that compare with one. A shift is this line less the other, so that a positive one is a higher binding energy. Its initial-state part is the change in the depth of the shell's Kohn–Sham level without a hole, and its final-state part is the rest, which is negative where the hole is better screened. Satellites, multiplets and vibrations are left out.", "method": "Plane-wave PAW DFT in VASP 6.6.1, in r²SCAN, HSE06 and PBEsol, all on that one structure, with a cutoff of 450 eV, real-space projectors, Gaussian smearing of 0.05 eV, a shifted 2×2 mesh, and the Coulomb kernel cut off across the vacuum. The PAW files are Si_GW, Ge_d, H, N_GW and O. Each energy is the difference of two self-consistent total energies, with and without the hole (ΔSCF). The hole is spherical and has no spin, and the rest of the core is frozen. The runs have no spin. The electron leaves the slab. Our own classical correction turns the thin slab, with a hole in every cell, into a thick solid with one hole. It treats the hole as a charge in a layered dielectric (after Komsa and Pasquarello, Phys. Rev. Lett. 110, 095505, 2013), whose permittivity is the slab's own answer to a field in r²SCAN. With a hole the bands' fillings are held, with few or no empty bands, so VASP's warnings of too few bands and of their order are expected. The energy is minimised until a step gains under 3 meV, or for at most 16 steps (twice, if those still gain over 30), in PBEsol from the ground state's orbitals, and then in each other functional from the last one's. That aims at the state which grows out of the ground state, though where the hole pulls an empty level down, electrons can drift into it. Ge's 3d shell is in the valence, so a hole in its 3p shell stands in for one in 3d. HSE06 took one point of that mesh, plus r²SCAN's change from there to the whole mesh. Charges are Bader's, from critic2, and count the hole's own. They're only a rough guide to a shift, since a hole makes its atom's basin swell, and the border between two atoms of one element moves easily. So a species' gain of Bader electrons overstates what the hole draws from the slab, most of all where its atom is bonded to the surface. A bond here is a distance within about 0.4 Å of the sum of two covalent radii.", "scale": "The calculation gives only differences, so each functional is made to match one measured line of each element, which no shift depends on: O 1s at 539.9 eV in H2O gas (as given by Ozaki et al., 2016); N 1s at 405.52 eV in NH3 gas (as given by Jana and Herbert, 2023); Si 2p3/2 at 107.1 eV in SiH4 gas (our estimate from the 107.3 eV that Ozaki et al., 2016 give for Si 2p, which we take for the doublet's centre); Ge 3d5/2 at 36.85 eV in GeH4 gas (our estimate from the unresolved doublet's 36.9 eV in Perry and Jolly, 1973, on a later calibration).", "known_errors": "Our lab check was on bare and ended faces of Si, Ge, diamond and SiC, small organic molecules on Si and Ge, and bare III–V faces. r²SCAN missed 31 measured shifts between two lines of one element in one sample by 0.12 eV on average, or 25% of their mean size (HSE06 by 0.12 eV and PBEsol by 0.14 eV), and by 0.6 at most, and had the right sign in 24 of the 25 of 0.2 eV or more. It missed 6 distances between lines of unlike elements by 0.17 eV on average, or 0.06% (HSE06 by 0.16 eV and PBEsol by 0.24 eV), and by 0.3 at most. In a change of those from one species or surface to another it missed by 0.23 eV, or 25% of the changes' mean size. That met our own marks. On the molecules by which we chose the PAW files, r²SCAN's shifts differed on average from those of all-electron PySCF, whose whole core relaxes, by 0.03 eV for O (2%; 8 molecules; 0.05 eV in the final-state part alone), 0.04 eV for N (1%; 8 molecules; 0.02 eV in the final-state part alone), 0.18 eV for Si (7%; 6 molecules; 0.11 eV in the final-state part alone) and 0.04 eV for Ge (1%; 5 molecules; 0.10 eV in the final-state part alone). In tests on a few insulators and semiconductors, a line moved by 0.03 eV on average and 0.16 at most with the holes twice as far apart, at the same coverage (21 holes, in PBEsol); by 0.03 eV on average and 0.10 at most with a thicker slab (9 holes, in PBEsol); by 0.01 eV on average and 0.08 at most with a finer k-mesh (15 holes, in PBEsol); by 0.03 eV on average and 0.13 at most with a cutoff of 600 eV and exact projectors (9 holes, in r²SCAN). Between our thin slabs of one compound, the distance of the substrate's own lines from each other varies by up to about 0.4 eV (0.7 in SrTiO₃). No shift of a surface species from a free molecule was checked against measurements, and such a one also has the error of the face's vacuum level. The lines are for this coverage, and include the field of the species in the other cells. In three PBEsol tests outside metals, a quarter of the coverage moved a line by 0.14 to 0.37 eV, or 14 to 27% of the species' change to the vacuum level. A line also depends on its structure: bonds 0.02 Å shorter moved one molecule's Hf 4f by 0.22 eV.", "substrate": {"about": "Its own lines are of a hole on one atom near the clean slab's middle, which is only 4 Å under its outermost atoms, moved by their initial-state shifts to the mean of that element's atoms there.", "binding_energy_eV": {"Si 2p3/2": {"r²SCAN": 104.21, "HSE06": 104.23, "PBEsol": 104.29}, "Ge 3d5/2": {"r²SCAN": 33.92, "HSE06": 33.94, "PBEsol": 33.93}}, "standard_deviation_of_those_atoms'_levels_in_r²SCAN_eV": {"Si": 0.13, "Ge": 0.08}, "electronic_permittivity_in_the_slab's_middle_in_r²SCAN": 14.4, "change_of_the_vacuum_level_from_the_clean_face's_in_r²SCAN_eV": -0.01}, "lines": [{"line": "O 1s", "atom": "O1", "which_is": "O, bonded to 2 Si of the surface", "atoms_like_it_with_itself": 1, "bond_lengths_ang": {"surface Si": [1.62, 1.68]}, "height_over_the_clean_face's_outermost_heavy_atom_ang": -0.5, "binding_energy_eV": {"r²SCAN": 536.13, "HSE06": 536.01, "PBEsol": 536.1}, "shifts": [{"from": "free N2O's O bonded to N", "eV": {"r²SCAN": -5.67, "HSE06": -5.68, "PBEsol": -5.72}, "initial-state_part_in_r²SCAN_eV": -1.9, "final-state_part_in_r²SCAN_eV": -3.77}], "in_r²SCAN": {"bader_charge_without_and_with_the_hole_e": [-1.64, -0.99], "species'_gain_of_bader_electrons_with_the_hole": 0.34, "correction_for_the_hole's_images_already_included_eV": 2.19}}, {"line": "N 1s", "atom": "N2", "which_is": "N in N2 (which has no bond to the surface), bonded to N", "atoms_like_it_with_itself": 2, "bond_lengths_ang": {"N": [1.09]}, "height_over_the_clean_face's_outermost_heavy_atom_ang": 2.2, "doubt": "Its energy was slow to settle, probably as electrons drifted into a level that the hole pulls down. So every functional's value may include some or all of that transfer, and a measured line may be split, or lie higher. The hole draws much of an electron from the slab, although its species has no bond to the surface. That state may be weak in a spectrum, whose main line would then lie higher.", "binding_energy_eV": {"r²SCAN": 405.92, "HSE06": 406.4, "PBEsol": 405.72}, "shifts": [{"from": "free N2O's N bonded to N", "eV": {"r²SCAN": -2.6, "HSE06": -2.33, "PBEsol": -2.75}, "initial-state_part_in_r²SCAN_eV": 0.27, "final-state_part_in_r²SCAN_eV": -2.87}], "in_r²SCAN": {"bader_charge_without_and_with_the_hole_e": [null, -0.59], "species'_gain_of_bader_electrons_with_the_hole": 0.66, "correction_for_the_hole's_images_already_included_eV": 2.41}}, {"line": "Si 2p3/2", "atom": "Si3", "which_is": "surface Si bonded to 3 Ge, and to O of the species", "atoms_like_it_with_itself": 1, "bond_lengths_ang": {"Ge": [2.4, 2.41, 2.42], "species O": [1.68]}, "height_over_the_clean_face's_outermost_heavy_atom_ang": -1.6, "binding_energy_eV": {"r²SCAN": 104.95, "HSE06": 104.95, "PBEsol": 104.95}, "shifts": [{"from": "the substrate's own line", "eV": {"r²SCAN": 0.74, "HSE06": 0.73, "PBEsol": 0.66}, "initial-state_part_in_r²SCAN_eV": 0.55, "final-state_part_in_r²SCAN_eV": 0.19}], "in_r²SCAN": {"bader_charge_without_and_with_the_hole_e": [1.06, 0.36], "correction_for_the_hole's_images_already_included_eV": 2.15}}, {"line": "Si 2p3/2", "atom": "Si4", "which_is": "surface Si bonded to Si and Ge, and to O of the species", "atoms_like_it_with_itself": 1, "bond_lengths_ang": {"Si": [2.31], "Ge": [2.4], "species O": [1.62]}, "height_over_the_clean_face's_outermost_heavy_atom_ang": -0.7, "doubt": "Its energy was slow to settle, probably as electrons drifted into a level that the hole pulls down. So every functional's value may include some or all of that transfer, and a measured line may be split, or lie higher. ", "binding_energy_eV": {"r²SCAN": 105.32, "HSE06": 105.46, "PBEsol": 105.28}, "shifts": [{"from": "the substrate's own line", "eV": {"r²SCAN": 1.11, "HSE06": 1.24, "PBEsol": 0.98}, "initial-state_part_in_r²SCAN_eV": 0.98, "final-state_part_in_r²SCAN_eV": 0.13}], "in_r²SCAN": {"bader_charge_without_and_with_the_hole_e": [0.81, 0.31], "correction_for_the_hole's_images_already_included_eV": 2.16}}], "agreement_of_the_functionals": {"shifts_whose_sign_they_agree_on": 4, "shifts_whose_sign_they_disagree_on": 0, "their_mean_span": "0.20 eV, or 8% of the shifts' mean size"}, "clean_face's_top_atoms'_binding_energies_in_r²SCAN_eV": ["Si bonded to 3 Ge, 0.9 Å deep: 104.36", "Si bonded to Si and 2 Ge, 0.9 Å deep: 104.31", "Si bonded to 2 Si and Ge, 0.9 Å deep: 104.28", "Si bonded to Si and 3 Ge, 1.6 Å deep: 104.17"], "structure": {"about": "In Å, with z along the outward normal. The atoms with lines are numbered, and the rest of the species and the slab's nearest atoms follow.", "cell_ang": [[11.067, 0.0, 0.0], [0.0, 11.067, 0.0], [0.0, 0.0, 22.0]], "atoms": ["O1 0.00 0.00 0.00", "N2 -1.52 0.96 2.75", "Si3 -1.03 -0.85 -1.03", "Si4 1.59 0.26 -0.16", "N -2.51 0.80 2.31", "Si 2.16 2.26 -1.15", "Ge 0.45 -1.91 -2.59", "Ge 3.14 -1.44 0.55", "Ge -2.23 0.78 -2.34", "Ge -1.98 -2.48 0.49", "Si 3.31 0.81 -2.64", "Si -0.19 -3.91 -0.32", "Si 4.65 -0.48 -1.16", "Ge 1.94 -3.11 -0.96", "Si -3.53 -3.38 -1.18"]}, "run_times": ["the ground state of a slab in VASP, in PBEsol and then r²SCAN, with its answer to a field (75 atoms): 1,040 s on 16 vCPUs (AMD EPYC).", "the ground state of a slab in VASP, in PBEsol and then r²SCAN and then HSE06 (75 atoms): 1,009 s on 16 vCPUs (Intel Xeon).", "a core hole of a slab in VASP, in PBEsol and then r²SCAN, 4 runs (75 atoms): 378 to 536 s each on 16 vCPUs (Intel Xeon).", "a core hole of a slab in VASP, in PBEsol and then r²SCAN and then HSE06, 4 runs (75 atoms): 601 to 924 s each on 16 vCPUs (AMD EPYC, Intel Xeon)."]}